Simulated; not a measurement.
{"capacitor": "A film of tetragonal (P4mm) BaTiO₃ (001), 17 cation planes thick, ending in TiO₂, at the polar bulk's lattice, between Fe(001) electrodes", "model": "It's a periodic stack at 0 K, which starts as one domain with abrupt, coherent interfaces, though the search may move their outermost anions. One slab of the electrode joins the film's top to the next image's bottom, which shorts the capacitor. The cell's area is 15.7 Å², each plane has 1 of the film's cations, and the electrodes are strained onto it. All but three planes at each face of the film move sideways as one, so in its middle the octahedra can't tilt, nor the film polarise in its plane. Each electrode is centred on the fourfold axis of a simple perovskite's cell, and the stack is held to whatever symmetry it has.", "method": "Plane-wave PAW DFT in VASP 6.6.1 at 520 eV, with 6 irreducible k-points, Gaussian smearing of 0.15 eV and collinear spin. For each face the learned potential PET-MAD proposed structures, from the registries that keep a simple perovskite's fourfold axis, at one orientation of the electrode. Where it found several low ones, they were ranked by three DFT steps each, in a film of 9 cation planes whose middle was held as in the bulk. PET-MAD has no spin, without which bcc Fe is unstable, so it was shown Cr in place of Fe. The whole stack's atoms and its third cell vector were then relaxed in r²SCAN+rVV10, with PET-MAD proposing the steps. Every other method is a single point on that structure. A barrier is the distance from the Fermi level to the film's band edge, extrapolated to its outermost cations along the straight line of the electrostatic potential at its middle's atoms, whose slope is the field. In a polar (001) fluorite that line is fitted with a tail from each face, which falls to 31% a plane, so its field is the one that the middle would have without the faces' distortions. r²SCAN+rVV10's edges are those of a crystal that repeats the film's middle, on a Γ-centred mesh and without spin–orbit coupling. Each other method's edges are those, moved by its difference from r²SCAN+rVV10 in the bulk. r²SCAN+rVV10, PBEsol, LDA and RPBE, whose gaps are too small, are each self-consistent in the whole stack. The values with HSE06's edges keep r²SCAN+rVV10's potential and Fermi level in the stack. The polarisation is the Berry phase of the crystal that repeats the middle, and the displacement field adds the electrons' response to the film's field, by PBEsol's optical permittivity. A layer's offset is null where it lacks a fifth or more of the bulk's anions. A contact is a pair within 1.2 times the sum of its covalent radii, and isn't a bond where anions lie between two metals.", "known_errors": "These ideal interfaces miss our marks against measured ones, which are rough, oxidised and full of defects. Our 52 barriers with HSE06's edges are a mean of 0.6 eV (28%) off, counting three that we couldn't calculate as wholly wrong, and their changes between electrodes 0.47 eV (94%), with 71% of signs right. In GaN the Fermi level always came out too near the valence band, by up to 1.2 eV. In our own tests, HSE06 in the whole stack differed from its edges alone by a mean of 0.15 eV, and by up to 0.7 (25%). An electrode twice as thick moved two stacks' barriers by up to 0.07 eV (3%), and Quantum ESPRESSO matched VASP's PBEsol barriers to a mean of 0.01 eV (under 1%). The barriers' changes on switching also miss our mark. Eight are a mean of 0.7 eV (130%) from measured ones, which is worse than guessing no change. SrRuO₃'s screening length on BaTiO₃ is 2.1 and 3.4 times two measured ones. An electrode twice as thick moved two stacks' changes by 0.05 eV (14 and 10%). Faces of nearly the same energy can have very different barriers, and the search can miss a lower one. Between HfO₂, Hf₀.₅Zr₀.₅O₂ and ZrO₂ on one electrode, beyond the usual shift between those films, 30% of the barriers differed by over 0.25 eV (14% of their mean), and the worst by 2.5 eV, which can reverse the change on switching. So such a difference may come from the face that was found, and not from the film or electrode.", "numerical_checks": "The relaxation took 21 DFT points, and left a largest force of 0.023 eV/Å. A finer k-mesh moves PBEsol's barriers by up to 0.080 eV (4.4% of its gap), and the voltage across the film from -0.275 to -0.232 V (by 16%).", "doubts": ["Some of these results are doubtful; see the notes after them."], "the_film's_bulk": {"lattice": "stress-free", "atoms_in_its_cell": 5, "that_cell's_r²SCAN+rVV10_edges_A": [3.965, 3.965, 4.061], "angles_deg": [90.0, 90.0, 90.0], "gaps_eV": {"r²SCAN+rVV10": 2.23, "PBEsol": 1.83, "LDA": 1.78, "RPBE": 1.91, "TASK": 2.62, "HSE06": 3.33}, "the_polar_phase's_r²SCAN+rVV10_polarisation_across_the_film_uC_per_cm2": 34.4, "its_PBEsol_optical_permittivity": 5.65}, "the_electrodes": {"crystal": "bcc Fe", "face": "Fe(001)", "r²SCAN+rVV10_bulk_a_b_c_A": [2.857, 2.857, 2.857], "principal_strains_to_fit_the_film_percent": [-1.9, -1.9], "atomic_planes": 7, "atoms_in_its_first_plane": {"Fe": 2}}, "on_switching": {"about": "The downward state is the upward one inverted. Each electrode keeps one registry in both polarities, but its bonding can change. The effective screening length is ε₀ times the barrier's change over the displacement field's, and is negative where that bonding outweighs the imperfect screening.", "either_electrode": {"electron_barrier_with_the_polarisation_pointing_away_less_towards_it_eV": {"the_methods_agree_in_sign": "yes", "PBEsol_on_a_finer_k-mesh": 0.23}}}, "polarised_upwards": {"outcome": "It stays polar, with 90% of the bulk's polarisation across its middle.", "between_the_outermost_cation_planes_A": 32.26, "r²SCAN+rVV10_in_the_middle": {"upward_polarisation_of_its_structure_at_no_field_uC_per_cm2": 30.8, "upward_displacement_field_uC_per_cm2": 30.4, "strain_across_the_film_percent": -0.4}, "r²SCAN+rVV10_cation_planes_from_the_bottom": {"height_A": [0.0, 1.96, 4.04, 6.01, 8.1, 10.06, 12.15, 14.1, 16.19, 18.15, 20.24, 22.19, 24.28, 26.23, 28.3, 30.27, 32.26], "cations'_offset_above_their_layer's_anions_A": [0.15, 0.1, 0.13, 0.11, 0.13, 0.11, 0.13, 0.11, 0.13, 0.11, 0.13, 0.1, 0.12, 0.1, 0.11, 0.1, 0.05], "that_offset_in_the_bulk_A": [0.14, 0.13, 0.14, 0.13, 0.14, 0.13, 0.14, 0.13, 0.14, 0.13, 0.14, 0.13, 0.14, 0.13, 0.14, 0.13, 0.14], "states_at_the_Fermi_level_per_eV_and_cation": [0.77, 0.0069, 0.085, 0.00096, 0.018, 0.00027, 0.017, 0.00033, 0.031, 0.00059, 0.06, 0.001, 0.098, 0.0012, 0.071, 0.0028, 0.19], "cations'_mean_Bader_charge_e": [2.1, 1.57, 2.29, 1.56, 2.29, 1.56, 2.29, 1.56, 2.29, 1.56, 2.29, 1.56, 2.29, 1.56, 2.28, 1.57, 1.94]}, "r²SCAN+rVV10_interfaces": {"bottom": {"outermost_cations_to_the_electrode's_first_plane_A": 2.08, "that_plane's_buckling_A": 0.0, "outermost_non-metals'_heights_beyond_those_cations_A": {"O": [0.15, 0.15]}, "contacts_from_the_film_to_the_electrode": [{"pair": "O–Fe", "per_nm2": 12.7, "shortest_and_mean_A": [1.94, 1.94]}, {"pair": "Ti–Fe", "per_nm2": 31.8, "shortest_and_mean_A": [2.88, 3.0]}], "Bader_charge_of_the_electrode's_nearer_half_e_per_nm2": 2.65, "outermost_non-metals'_mean_Bader_charges_e": {"O": -1.26}, "mean_moment_in_the_electrode's_first_plane_muB": 2.97, "search": "PET-MAD relaxed 4 structures, and DFT tried 2. In J/m² over the chosen one, as the mean of both polarities, they had 0.00, 2.39 in r²SCAN+rVV10, roughly, and 0.00, 3.48 on PET-MAD."}, "top": {"outermost_cations_to_the_electrode's_first_plane_A": 1.87, "that_plane's_buckling_A": 0.0, "outermost_non-metals'_heights_beyond_those_cations_A": {"O": [-0.05, -0.05]}, "contacts_from_the_film_to_the_electrode": [{"pair": "O–Fe", "per_nm2": 12.7, "shortest_and_mean_A": [1.92, 1.92]}, {"pair": "Ti–Fe", "per_nm2": 31.8, "shortest_and_mean_A": [2.72, 2.84]}], "Bader_charge_of_the_electrode's_nearer_half_e_per_nm2": 2.19, "outermost_non-metals'_mean_Bader_charges_e": {"O": -1.26}, "mean_moment_in_the_electrode's_first_plane_muB": 2.88, "search": "PET-MAD relaxed 4 structures, and DFT tried 2. In J/m² over the chosen one, as the mean of both polarities, they had 0.00, 2.39 in r²SCAN+rVV10, roughly, and 0.00, 3.48 on PET-MAD."}}, "r²SCAN+rVV10_structure": {"formula": "Ti9O26Ba8Fe14", "cell_A": [[3.965, 0.0, 0.0], [0.0, 3.965, 0.0], [0.0, 0.0, 44.938]]}}, "notes_on_the_results": {"doubts": ["In this stack, in r²SCAN+rVV10 a band edge at a face is past the Fermi level, so carriers have spilled into the film and fill its middle. ", "In this stack, the bottom face's electron barrier hardly rises from PBEsol to r²SCAN+rVV10, though the gap does, so electrons in the film probably pin it, and its value with HSE06's edges may be too high."]}, "run_times": ["r²SCAN+rVV10 relaxation of the film's bulk crystal in VASP (5 atoms): 494 s on 32 vCPUs (AMD EPYC).", "r²SCAN+rVV10, PBEsol, LDA, RPBE, TASK band edges of the film's bulk crystal in VASP (5 atoms): 51 s on 32 vCPUs (AMD EPYC).", "HSE06 band edges of the film's bulk crystal in VASP (5 atoms): 881 s on 32 vCPUs (AMD EPYC).", "r²SCAN+rVV10 Berry phases and PBEsol optical permittivity of the film's bulk crystal in VASP (5 atoms): 1,003 s on 32 vCPUs (AMD EPYC).", "r²SCAN+rVV10 relaxation of an electrode's bulk crystal in VASP (2 atoms): 257 s on 16 vCPUs (AMD EPYC).", "search for an interface's structure with the learned potential PET-MAD, 2 runs (32 atoms): 52 to 58 s each on 8 vCPUs (AMD EPYC).", "first relaxation of a capacitor with the learned potential PET-MAD, 3 runs (37 to 57 atoms): 12 to 18 s each on 8 vCPUs (AMD EPYC).", "r²SCAN+rVV10 relaxation of a capacitor in VASP, with steps from PET-MAD, 3 runs (37 to 57 atoms): 1,227 to 6,326 s each on 32 vCPUs (AMD EPYC, Intel Xeon).", "r²SCAN+rVV10 single point of a capacitor in VASP, with Bader charges by critic2 (57 atoms): 1,355 s on 32 vCPUs (AMD EPYC).", "PBEsol, LDA, RPBE single points of a capacitor in VASP (57 atoms): 1,893 s on 32 vCPUs (AMD EPYC).", "PBEsol single point of a capacitor in VASP (57 atoms): 1,147 s on 32 vCPUs (AMD EPYC).", "single points of a capacitor in VASP, with no result: 1,093 s on 32 vCPUs (AMD EPYC).", "r²SCAN+rVV10 band edges and Berry phase of a crystal that repeats the film's middle in VASP (5 atoms): 120 s on 32 vCPUs (AMD EPYC)."]}